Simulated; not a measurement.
{"formula": "PtAu2In4", "space_group": "P-1", "property": "relaxed structure and formation energy", "method": {"name": "r²SCAN", "program": "dft", "known_error": "On alloys and other crystals with few anions or none in our tests, it missed measured formation enthalpies by 0.05 eV per atom and volumes by 1.5% on average. Its competing phases and elements may have used any of our builds. Put on one zero, their energies agreed within 0.13 meV per atom in nine of ten, but about one magnetic run in fifty ended in another state."}, "notes": ["A learned potential took the relaxation's first steps, and DFT finished it. No distortion of lower symmetry was looked for, except any that an order of spins or orbitals brings, so the crystal may be unstable against one.", "The values with spin–orbit coupling rest on a further run, with no atom moved. All the others leave it out.", "The hull is built from a list of measured and predicted phases of these elements, in the same method. Most of those were relaxed by a learned potential and then loosely by DFT, which in a few left the potential's cell as it was.", "In our tests the cohesive energies of 22 transition metals missed by 0.4 eV per atom on average, and a compound carries its elements' errors in proportion.", "The states at the Fermi level are averaged over about 0.1 eV.", "A label such as In1 counts that element's sites, in the structure's order.", "The formation energy is relative to fcc Pt, fcc Au and tetragonal In.", "Our list of phases has no other structure of this formula, so none was compared."], "values": {"formation_energy_eV_per_atom": -0.335, "energy_above_hull_meV_per_atom": 85, "cohesive_energy_eV_per_atom": 3.5, "band_gap_eV": 0.0, "states_at_fermi_level_per_eV_per_atom": 0.38, "unenhanced_sommerfeld_coefficient_mJ_per_K2_per_mol_of_atoms": 0.89, "density_g_per_cm3": 11.06, "volume_Å3_per_atom": 22.49, "magnetic_order": "none", "formation_energy_with_spin_orbit_eV_per_atom": -0.331, "band_gap_with_spin_orbit_eV": 0.0, "states_at_fermi_level_with_spin_orbit_per_eV_per_atom": 0.38, "dimensions_of_bonding": 3, "is_polar": false, "nearest_neighbours_Å": {"Pt–In": 2.71, "Au–In": 2.76}, "neighbours": {"Pt": "6 In (2 at 2.71, 2 at 2.72 and 2 at 2.74 Å) and 2 Au at 2.93 Å", "Au": "6 In at 2.76 to 2.86 Å and 1 Pt at 2.93 Å", "In1": "1 Pt at 2.74 Å, 3 Au (1 at 2.80, 1 at 2.81 and 1 at 2.84 Å) and 5 In (1 at 3.03 and 4 at 3.50 to 3.59 Å)", "In2": "2 Pt at 2.71 and 2.72 Å, 3 Au (1 at 2.76, 1 at 2.85 and 1 at 2.86 Å) and 5 In at 3.50 to 3.70 Å"}, "shortest_distances_of_other_pairs_Å": {"Au–Au": 3.61, "Pt–Pt": 3.97}, "lowest_mixture_of_other_formulas": [{"formula": "AuIn", "space_group": "Cmcm", "share_of_atoms": 0.571, "formation_energy_eV_per_atom": -0.28, "structure_is_from": "our own calculations"}, {"formula": "PtIn2", "space_group": "Fm-3m", "share_of_atoms": 0.429, "formation_energy_eV_per_atom": -0.608, "structure_is_from": "the Materials Project"}], "energy_above_that_mixture_meV_per_atom": 85}, "structure": {"cell": {"a": 3.974, "b": 6.594, "c": 7.144, "alpha": 117.57, "beta": 105.65, "gamma": 91.25}, "sites": [["Pt", "1a", 0, 0, 0], ["Au", "2i", 0.2419, 0.2254, 0.4873], ["In", "2i", 0.1084, 0.7354, 0.2083], ["In", "2i", 0.3777, 0.6984, 0.7676]], "relaxed_in": "r²SCAN", "before_relaxation": {"source": "a calculated one from the Alexandria database", "space_group": "P-1", "cell": {"a": 4.004, "b": 6.679, "c": 7.138, "alpha": 116.75, "beta": 104.62, "gamma": 93.35}, "sites": [["Pt", "1a", 0, 0, 0], ["Au", "2i", 0.2335, 0.2242, 0.4849], ["In", "2i", 0.1236, 0.7357, 0.2085], ["In", "2i", 0.3702, 0.6944, 0.7718]]}}, "notes_on_the_results": {"notes": ["No lower state came from starting with parallel spins."]}, "run_times": {"relaxation_and_ground_state": ["The learned potential PET-MAD, first guess at the structure, which DFT may not use (7 atoms): 22 s on 4 vCPUs (Intel Xeon).", "r²SCAN single point, 2 runs (7 atoms): 9 s (72 k-points, spin-polarised) and 16 s (210 k-points, light settings) on 4 vCPUs (AMD EPYC).", "r²SCAN single point, 2 runs (7 atoms, 210 k-points, spin-polarised, light settings): 7 to 8 s each on 16 vCPUs.", "r²SCAN relaxation, 3 runs (7 atoms): from 22 s (288 k-points, 8 steps) to 38 s (588 k-points, 9 steps) on 16 vCPUs (AMD EPYC), summing to 83 s.", "r²SCAN single point with band energies (7 atoms, 300 k-points, bands at 679 k-points): 18 s on 16 vCPUs (AMD EPYC).", "r²SCAN single point with density of states (7 atoms, 128 k-points, 1,024-point k-mesh for the density of states): 7 s on 16 vCPUs (AMD EPYC).", "r²SCAN+SOC single point with density of states (7 atoms, 128 k-points, 1,024-point k-mesh for the density of states): 44 s on 16 vCPUs (AMD EPYC).", "Together these used 48 vCPU-minutes."]}}